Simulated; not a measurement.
{"title": "Later ligand exchange, on Si(100)-(2×1), with one OH and one H on each dimer, and every OH on the same side of the row: first SiH(NMe₂)₃ binds at O–H and loses NMe₂ as HNMe₂; and in this step the grafted group loses NMe₂ as HNMe₂ to another O–H", "sort": "later ligand exchange", "process": "Steps of this sort occur in a precursor's half-cycle of atomic layer deposition. These molecules and this surface are one of many combinations that were calculated for comparison, and need not be a working process.", "equation": "O–H* + O–SiH(NMe₂)₂* → (O)₂SiH(NMe₂)* + HNMe₂", "notation": "A star marks what is bound to the surface. The atoms before a grafted atom count the surface's hydrogens that its ligands have taken, and it may be bonded to more. NMe₂ is dimethylamido.", "surface": "Si(100)-(2×1), with one OH and one H on each dimer, and every OH on the same side of the row, carrying the product of O–H* + SiH(NMe₂)₃ → O–SiH(NMe₂)₂* + HNMe₂. Its Si atom is bonded to one O of the face's own", "molecules": ["SiH(NMe₂)₃, tris(dimethylamino)silane (3DMAS)", "HNMe₂, dimethylamine"], "series": [{"series": "on several surfaces: first SiH(NMe₂)₃ binds at X–H and loses NMe₂ as HNMe₂; and in this step the grafted group loses NMe₂ as HNMe₂ to another X–H", "what_changes": "the surface", "here": "Si(100)-(2×1), with one OH and one H on each dimer, and every OH on the same side of the row"}, {"series": "on Si(100)-(2×1), with one OH and one H on each dimer, and every OH on the same side of the row: SiH(NMe₂)₃ loses one NMe₂ after another, the first as it arrives from the gas", "what_changes": "the number of ligands already lost", "here": 1}], "method": {"slab": "The slab was cut from the bulk crystal, with 7 atomic layers and an H-capped back. The lowest 2 layers and their H are held. The best arrangements from annealing with the learned potential PET-MAD-S were at most 0.01 eV lower in DFT. The cell has r²SCAN+rVV10's own lattice constants. For this record DFT relaxed all but the 32 held atoms of the slab's 103 (Si₅₇C₄H₃₆N₂O₄), in a periodic cell of 10.87 by 10.87 Å at 90° (1.18 nm²) that is 27.5 Å high. Any DFT that went into making the slab beforehand, as for its lattice constants, was done in our DFT code, another plane-wave PAW code.", "dft": "Plane-wave PAW DFT in VASP 6.6.1, with a cutoff of 500 eV, a 2×2 mesh of k-points shifted from Γ by 0.5 and 0.5 of a step, Gaussian smearing of 0.01 eV and a dipole correction. Each gas is one molecule in a box, at the same cutoff. The PAW datasets are VASP's C_GW_new, H_GW, N_GW_new, O_GW_new and Si, whose projectors are applied in real space on slabs. Structures were converged on r²SCAN+rVV10's own forces, to 0.03 eV/Å unless a doubt says otherwise, by our optimiser, in which a learned potential only chooses the next point. Each energy is then a single point from a fresh start, with its total moment held at a whole number. Where a closed shell on a slab had orbitals that polarise easily, or a narrow gap, a start with opposed moments was tried too, and a triplet if that won, if the gap was narrow or, in r²SCAN+rVV10, if one atom had filled and empty levels close together. A molecule with a small gap was tried at other total moments. Other methods began from r²SCAN+rVV10's moments, and on a slab kept an open shell's total. The lowest state is given, and that search can miss a lower one. The values in HSE06-D3(BJ), rev-vdW-DF2 and RPBE are such single points on r²SCAN+rVV10's structures, and not those methods' own minima or saddles. RPBE has no dispersion term, so can put a state that dispersion binds, as it does a large adsorbed molecule, far too high. Short launches in RPBE start each run, seed its spins, and print the charges of r²SCAN+rVV10's orbitals, which they then hold still. Their energies and forces, of which VASP can warn, aren't used.", "search": "Paths were searched with the potential PET-MAD (PET-MAD-S 1.6, learned from r²SCAN without spin), with D3(BJ) added. From 4 choices of reacting atoms it relaxed 224 poses with the bonds half made, tried to climb from 32 of them to saddles, and drove the bonds from 20 other starts, and found 49 paths, repeats included. A second learned potential made 166 further searches for saddles. 7 of the lowest paths were then tried in DFT. The record gives one that runs downhill from the gas if there is one, and otherwise the lowest, preferring those without side reactions. Each saddle has a negative curvature in DFT, and was followed down on both sides. A lower path, or another reaction altogether, may exist.", "clusters": "A value “on a cluster” is the slab's in HSE06-D3(BJ), plus the named method's less HSE06-D3(BJ)'s on C2H14N2O2Si2, which is cut from each structure around the reacting atoms, with H on its 6 cut bonds. A gas is its own cluster. Those runs are PySCF's, all-electron and scalar-relativistic (X2C), with density fitting and no counterpoise correction. The functionals are in x2c-TZVPPall with added diffuse functions, and the VV10 and rVV10 terms are evaluated on densities that were converged without them. CCSD(T) is on restricted Hartree–Fock orbitals in x2c-TZVPPall, with a frozen core, and without the empty natural orbitals that MP2 and HSE06 hardly fill. MP2 adds those orbitals and the step to x2c-QZVPPall with diffuse functions, without extrapolating. Whatever the cluster leaves out, such as most of a molecule's binding by dispersion, stays the hybrid's. As a test of the cut, the change from r²SCAN+rVV10 to HSE06-D3(BJ) in the barrier differs by 0.01 eV between cluster and slab, or 1% of that value. In six other cases, ωB97M-V's values on a cluster lay a mean 0.07 eV (6%) from its values on the whole slab in our DFT code, mostly binding more, and 0.19 eV (25%) for one adsorption.", "zero_point_terms": "They are harmonic, from the vibrations of 16 atoms at and around the reacting bonds, with all the others held. Each is for r²SCAN+rVV10's own states, and needn't suit a method whose value is between others. DFT's are from central differences of 0.03 Å, which soften the turning of an X–H, so that a free H₂'s or HF's reads up to about 200i cm⁻¹. "}, "known_errors": ["This sort of step missed our check against measurements. Against 4 measured apparent activation energies, of silanes with silica's OH and of water with Al–CH₃, with zero-point terms added, r²SCAN+rVV10 was off by 0.27 eV on average (31% of their mean size), and too low in 2. On the same structures the error was 0.26 eV (30%) in HSE06-D3(BJ), 0.28 eV (33%) in rev-vdW-DF2, 0.48 eV (56%) in RPBE. Of 5 differences over 0.3 eV between those cases, r²SCAN+rVV10 had the right sign in 3, and was off by 0.45 eV (55%) on average. One reference was measured in supercritical CO₂, and one is our slope through two measured rates. No barrier of a metal precursor, or on a nitride, was checked. As a rough test of energies, one molecule's ligand exchanges in r²SCAN+rVV10 released this share of a whole cycle's measured heat, which includes the film's condensation: 72% for Al₂O₃. These checks, and any counts of repeated searches, are from calculations in our DFT code, another code. On our DFT code's structures for 81 cases, VASP's barriers and energies differed from that code's by a mean 0.016 eV in r²SCAN+rVV10 (1.4% of their mean size), by 0.009 eV or less in HSE06-D3(BJ) and RPBE (under 1%), and by 0.031 eV in rev-vdW-DF2 (3%). In the 38 quickest of 64 cases that were repeated whole, r²SCAN+rVV10's values differed by a median 0.013 eV (1%). But three of those searches ended with another path or site, and had values up to fourfold, or 1.5 eV, apart.", "In 97 random steps of this kind, searched with one potential, a second search with twice the tries found a path more than 0.1 eV lower, or one with no barrier, in 16, where barriers averaged 0.9 eV. Three slower ones hadn't ended, and neither search can find a mechanism that wasn't among its routes.", "In our DFT code, a finer k-mesh moved barriers and reaction energies by under 0.01 eV on average (under 1%), and by 0.17 eV at most.", "Energies are electronic ones, extrapolated to no smearing, with no zero-point, thermal or entropy terms and no spin–orbit coupling. They hold for this slab and coverage, and the slab's size wasn't varied for this case."], "doubts": ["Some of these results are doubtful; see the notes after them."], "reacting_bonds": {"site_and_mechanism": "at an OH bonded to one Si, with that group's own hydrogen", "bonds_to_form": ["H82–N96", "Si84–O81"], "bonds_to_break": ["O81–H82"], "bonds_free_to_break_or_stay": ["Si84–N96"]}, "outcome": "One saddle was found on the path.", "values": [{"quantity": "barrier", "definition": "The energy of the saddle less that of the surface before the step. The path itself starts 0.05 eV above the latter, and no barrier between those two was calculated.", "eV": {"r²SCAN+rVV10": 0.93, "CCSD(T) on a cluster": 0.97, "HSE06-D3(BJ)": 0.99, "rev-vdW-DF2": 0.84, "RPBE": 0.86, "ωB97M-V on a cluster": 0.93}, "agreement": "The slab's 3 methods with dispersion span 0.15 eV, or 16% of r²SCAN+rVV10's value.", "zero_point_term_to_add_eV": {"r²SCAN+rVV10": 0.03}}, {"quantity": "reverse barrier", "definition": "The energy of the saddle less that of the path's end.", "eV": {"r²SCAN+rVV10": 0.9, "CCSD(T) on a cluster": 1.0, "HSE06-D3(BJ)": 0.96, "rev-vdW-DF2": 0.8, "RPBE": 0.9, "ωB97M-V on a cluster": 0.96}, "agreement": "The slab's 3 methods with dispersion span 0.16 eV, or 18% of r²SCAN+rVV10's value.", "zero_point_term_to_add_eV": {"r²SCAN+rVV10": 0.03}}, {"quantity": "reaction energy", "definition": "The energy of the products apart less that of the surface before the step. It's negative where the step releases energy. The surface after was relaxed from this path's end, and may not be in its lowest form.", "eV": {"r²SCAN+rVV10": 0.38, "CCSD(T) on a cluster": 0.3, "HSE06-D3(BJ)": 0.37, "rev-vdW-DF2": 0.36, "RPBE": -0.34, "ωB97M-V on a cluster": 0.32}, "agreement": "The slab's 3 methods with dispersion agree on the sign, and span 0.02 eV, or 5% of r²SCAN+rVV10's value. RPBE, without dispersion, has the opposite sign to r²SCAN+rVV10.", "zero_point_term_to_add_eV": {"r²SCAN+rVV10": -0.02}}, {"quantity": "reaction energy before anything leaves", "definition": "The energy of the path's end less that of the surface before the step.", "eV": {"r²SCAN+rVV10": 0.04, "CCSD(T) on a cluster": -0.03, "HSE06-D3(BJ)": 0.03, "rev-vdW-DF2": 0.04, "RPBE": -0.04, "ωB97M-V on a cluster": -0.03}, "agreement": "The slab's 3 methods with dispersion agree on the sign, and span 0.01 eV. RPBE, without dispersion, has the opposite sign to r²SCAN+rVV10.", "zero_point_term_to_add_eV": {"r²SCAN+rVV10": 0.0}}, {"quantity": "desorption energy of what leaves", "definition": "The energy of the products apart less that of the path's end. It includes the surface's relaxation afterwards, and no barrier to it was searched for.", "eV": {"r²SCAN+rVV10": 0.34, "CCSD(T) on a cluster": 0.33, "HSE06-D3(BJ)": 0.33, "rev-vdW-DF2": 0.33, "RPBE": -0.3, "ωB97M-V on a cluster": 0.35}, "agreement": "The slab's 3 methods with dispersion agree on the sign, and span 0.01 eV, or 3% of r²SCAN+rVV10's value. RPBE, without dispersion, has the opposite sign to r²SCAN+rVV10.", "zero_point_term_to_add_eV": {"r²SCAN+rVV10": -0.02}}], "rate_constants": {"about": "log₁₀ of rates in s⁻¹ over one saddle at one site, by harmonic transition-state theory. Each takes its method's energies, and r²SCAN+rVV10's quantum vibrations of the atoms that the zero-point terms cover, with those under 50 cm⁻¹ raised to that. The spread is that of the methods with dispersion. It isn't the whole error, since tunnelling, other paths, anharmonic motion and the other atoms' entropy are left out. None is given where a barrier is too low for the theory, or from a molecule that the method binds by under 3kT. They haven't been checked against measurements, and aren't rates of growth or etching.", "tables": [{"of": "From the surface before the step over the saddle.", "rates": [{"celsius": 100, "log10_per_second": {"r²SCAN+rVV10": -0.2, "CCSD(T) on a cluster": -0.7, "HSE06-D3(BJ)": -0.9, "rev-vdW-DF2": 1.1, "RPBE": 0.8, "ωB97M-V on a cluster": -0.1}, "spread_in_decades": 2.0}, {"celsius": 200, "log10_per_second": {"r²SCAN+rVV10": 2.6, "CCSD(T) on a cluster": 2.2, "HSE06-D3(BJ)": 2.0, "rev-vdW-DF2": 3.6, "RPBE": 3.4, "ωB97M-V on a cluster": 2.7}, "spread_in_decades": 1.6}, {"celsius": 300, "log10_per_second": {"r²SCAN+rVV10": 4.5, "CCSD(T) on a cluster": 4.1, "HSE06-D3(BJ)": 4.0, "rev-vdW-DF2": 5.3, "RPBE": 5.1, "ωB97M-V on a cluster": 4.5}, "spread_in_decades": 1.3}, {"celsius": 400, "log10_per_second": {"r²SCAN+rVV10": 5.7, "CCSD(T) on a cluster": 5.5, "HSE06-D3(BJ)": 5.3, "rev-vdW-DF2": 6.4, "RPBE": 6.3, "ωB97M-V on a cluster": 5.8}, "spread_in_decades": 1.1}]}, {"of": "Backwards from the path's end over the saddle. The molecule can desorb instead, so this doesn't rank gases by how readily they react.", "rates": [{"celsius": 100, "log10_per_second": {"r²SCAN+rVV10": -0.8, "CCSD(T) on a cluster": -2.2, "HSE06-D3(BJ)": -1.6, "rev-vdW-DF2": 0.5, "RPBE": null, "ωB97M-V on a cluster": -1.6}, "spread_in_decades": 2.7}, {"celsius": 200, "log10_per_second": {"r²SCAN+rVV10": 1.8, "CCSD(T) on a cluster": 0.7, "HSE06-D3(BJ)": 1.2, "rev-vdW-DF2": 2.9, "RPBE": null, "ωB97M-V on a cluster": 1.2}, "spread_in_decades": 2.2}, {"celsius": 300, "log10_per_second": {"r²SCAN+rVV10": 3.6, "CCSD(T) on a cluster": 2.6, "HSE06-D3(BJ)": 3.0, "rev-vdW-DF2": 4.4, "RPBE": null, "ωB97M-V on a cluster": 3.0}, "spread_in_decades": 1.8}, {"celsius": 400, "log10_per_second": {"r²SCAN+rVV10": 4.7, "CCSD(T) on a cluster": 4.0, "HSE06-D3(BJ)": 4.3, "rev-vdW-DF2": 5.5, "RPBE": null, "ωB97M-V on a cluster": 4.3}, "spread_in_decades": 1.5}]}]}, "notes": ["A separate search over sites and conformers found no product of this equation alone that lies more than 0.05 eV below this path's.", "HSE06-D3(BJ)'s exact exchange is on VASP's coarser grid (PRECFOCK = Fast). "], "states": {"about": "All of these are r²SCAN+rVV10's, unless a key names another method. An atom's number is its place in the cell, and a bonded neighbour is any atom within about 1.3 times the sum of the covalent radii, which at a saddle can be a mere contact. Energies count from the surface before the step, with any arriving gas far away. An imaginary wavenumber is from DFT's curvature along a direction that the optimiser's model gave, so its size is roughly a lower limit. Stiff vibrations are the harmonic ones above 1300 cm⁻¹, of the atoms around the reacting bonds alone. A slab's gap and edges are those of the whole thin slab at its k-points, surface states and underside included, so they aren't the material's own. Those points omit Γ, so they can overstate even the slab's gap, and serve only to compare states. Where a molecule has no bound empty level, its LUMO is a state of its box. The dipole is the whole cell's, and is positive where its positive end is on top. Bader's charges are left out where their basins were doubtful, and on a slab with covalent bonds between like atoms, where their signs can mislead. Hirshfeld's are on another scale, and are usually several times smaller. ", "in_order": [{"state": "the surface before the step", "is": "a minimum", "energy_eV": 0.0, "lengths_Å": {"H82–N96": 1.75, "Si84–O81": 3.91, "O81–H82": 1.0, "Si84–N96": 1.75}, "bonded_neighbours_Å": {"O81": "H82 1.00, Si55 1.65", "H82": "O81 1.00", "Si84": "H85 1.48, O83 1.63, N87 1.70, N96 1.75", "N96": "C95 1.47, C97 1.47, Si84 1.75"}, "hirshfeld_charges_e": {"O81": -0.31, "H82": 0.1, "Si84": 0.45, "N96": -0.15}, "gap_eV": {"r²SCAN+rVV10": 1.54, "HSE06-D3(BJ)": 1.99}, "band_edges_from_the_vacuum_eV": {"r²SCAN+rVV10": {"highest_filled": -4.54, "lowest_empty": -3.0}, "HSE06-D3(BJ)": {"highest_filled": -4.82, "lowest_empty": -2.84}}, "dipole_e_Å": 0.47}, {"state": "the path's start", "is": "a minimum", "energy_eV": 0.05, "lengths_Å": {"H82–N96": 1.71, "Si84–O81": 3.59, "O81–H82": 1.01, "Si84–N96": 1.75}}, {"state": "the saddle", "is": "a saddle", "energy_eV": 0.93, "lengths_Å": {"H82–N96": 1.04, "Si84–O81": 2.26, "O81–H82": 1.73, "Si84–N96": 1.9}, "angles_deg": {"O81–H82–N96": 121, "Si84–N96–H82": 97, "H82–O81–Si84": 68, "N96–Si84–O81": 71}, "bonded_neighbours_Å": {"O81": "Si55 1.61, Si84 2.26", "H82": "N96 1.04", "Si84": "H85 1.47, O83 1.62, O81 2.26, N87 1.74, N96 1.90", "N96": "H82 1.04, C97 1.47, C95 1.48, Si84 1.90"}, "hirshfeld_charges_e": {"O81": -0.39, "H82": 0.11, "Si84": 0.46, "N96": -0.05}, "gap_eV": {"r²SCAN+rVV10": 1.5, "HSE06-D3(BJ)": 1.94}, "dipole_e_Å": 1.01}, {"state": "the path's end", "is": "a minimum", "energy_eV": 0.04, "lengths_Å": {"H82–N96": 1.02, "Si84–O81": 1.65, "O81–H82": 3.98, "Si84–N96": 3.56}, "bonded_neighbours_Å": {"O81": "Si84 1.65, Si55 1.67", "H82": "N96 1.02", "Si84": "H85 1.49, O83 1.65, O81 1.65, N87 1.70", "N96": "H82 1.02, C95 1.45, C97 1.45"}, "hirshfeld_charges_e": {"O81": -0.3, "H82": 0.09, "Si84": 0.45, "N96": -0.15}, "gap_eV": {"r²SCAN+rVV10": 1.55, "HSE06-D3(BJ)": 1.99}, "dipole_e_Å": 0.36}, {"state": "the surface after the step", "is": "a minimum", "lengths_Å": {"Si84–O81": 1.65}, "stiff_vibrations_per_cm": [2164], "bonded_neighbours_Å": {"O81": "Si84 1.65, Si55 1.67", "Si84": "H85 1.49, O83 1.65, O81 1.65, N87 1.69"}, "hirshfeld_charges_e": {"O81": -0.31, "Si84": 0.45}, "gap_eV": {"r²SCAN+rVV10": 1.55, "HSE06-D3(BJ)": 1.99}, "band_edges_from_the_vacuum_eV": {"r²SCAN+rVV10": {"highest_filled": -4.83, "lowest_empty": -3.28}, "HSE06-D3(BJ)": {"highest_filled": -5.14, "lowest_empty": -3.15}}, "dipole_e_Å": 0.28}, {"state": "the leaving gas", "is": "a molecule of C₂H₇N", "lengths_Å": {"H82–N96": 1.01}, "bonded_neighbours_Å": {"H82": "N96 1.01", "N96": "H82 1.01, C97 1.45, C95 1.45"}, "hirshfeld_charges_e": {"H82": 0.1, "N96": -0.17}, "homo_lumo_gap_eV": {"r²SCAN+rVV10": 5.13, "HSE06-D3(BJ)": 5.61}}]}, "structures": {"about": "Positions in Å of the reacting groups and the atoms that hold them, with the vacuum along +z. The slab is periodic in its plane, so two bonded atoms may be printed a cell apart. The minima and saddles are r²SCAN+rVV10's.", "the path's start": "Si55 8.62 10.33 14.96; O81 8.04 10.60 16.48; H82 8.59 11.19 17.08; O83 10.94 13.49 16.48; Si84 9.58 13.72 17.36; H85 8.34 13.84 16.55; N87 9.79 15.13 18.28; C95 8.21 12.24 19.16; N96 9.33 12.22 18.22; C97 10.49 11.51 18.77; H98 7.35 12.72 18.70; H99 8.46 12.78 20.09; H100 7.92 11.22 19.42; H101 10.22 10.46 18.97; H102 11.31 11.52 18.06; H103 10.84 11.96 19.72", "the saddle": "Si55 8.75 10.48 15.02; O81 8.67 11.13 16.49; H82 9.53 10.97 17.98; O83 10.63 13.18 16.40; Si84 9.29 13.13 17.31; H85 7.88 13.29 16.95; N87 9.48 14.56 18.28; C95 8.64 11.76 19.66; N96 9.67 11.79 18.60; C97 11.04 11.86 19.15; H98 7.66 11.66 19.19; H99 8.68 12.69 20.23; H100 8.82 10.91 20.33; H101 11.20 11.02 19.83; H102 11.75 11.82 18.33; H103 11.15 12.80 19.69", "the path's end": "Si55 8.74 10.44 14.93; O81 8.56 11.17 16.42; H82 12.02 9.74 17.75; O83 10.54 13.16 16.43; Si84 8.99 12.73 16.76; H85 8.16 13.57 15.85; N87 8.70 13.00 18.41; C95 10.33 9.69 18.87; N96 11.33 10.40 18.09; C97 11.97 11.44 18.87; H98 9.88 8.89 18.27; H99 9.53 10.39 19.13; H100 10.72 9.25 19.80; H101 12.44 11.07 19.80; H102 12.74 11.94 18.27; H103 11.22 12.19 19.14"}, "notes_on_the_results": {"doubts": ["The step draws O83 and O81, which are to hold Si84, from 4.1 to 2.8 Å apart. Its energies include any strain of that, and may be far lower at a closer pair."]}, "run_times": ["search for the lowest product with the learned potential PET-MAD and D3(BJ), 2 runs (103 to 113 atoms): 412 to 456 s each on 16 vCPUs (AMD EPYC, Intel Xeon).", "first guesses at the step's saddles with the learned potential PET-MAD and D3(BJ), 2 runs (103 to 113 atoms): 395 to 428 s each on 16 vCPUs (AMD EPYC).", "relaxations with a learned potential, and not DFT, 2 runs (93 to 103 atoms): 8 to 43 s each on one shared H100.", "checks of the proposed structures with the learned potential PET-MAD and D3(BJ), 3 runs (103 to 113 atoms): 64 to 176 s each on 8 vCPUs (AMD EPYC).", "search for the step's paths with the learned potential PET-MAD and D3(BJ) (103 atoms): 1,642 s on 16 vCPUs (Intel Xeon).", "searches for saddles and their ends with a learned potential, and not DFT, 3 runs (103 atoms): 35 to 100 s each on one shared H100.", "single points of a molecule or a capped cluster in HSE06-D3(BJ), ωB97M-V, r²SCAN+rVV10, in a triple-zeta basis, in PySCF, 5 runs (10 to 22 atoms): 35 to 152 s each on 8 vCPUs (AMD EPYC, Intel Xeon).", "CCSD(T) of a molecule or a capped cluster in a triple-zeta basis, with MP2 in a quadruple-zeta one, in PySCF, 3 runs (22 atoms): 437 to 453 s each on 16 vCPUs (Intel Xeon).", "CCSD(T) of a molecule or a capped cluster in a triple-zeta basis, with MP2 in a quadruple-zeta one, in PySCF, 2 runs (10 to 12 atoms): 21 to 68 s each on 8 vCPUs (AMD EPYC, Intel Xeon)."]}